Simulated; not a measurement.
{"subject": "Diffusion of one Pd adatom on bare α-Al₂O₃(0001)", "series": ["Adatoms on bare α-Al₂O₃(0001), in which the adatom changes", "Pd adatoms on bare faces of compounds and semiconductors, in which the substrate changes"], "substrate": "The cell has Al₅₆O₈₄ and one adatom, in 12.58 × 12.58 Å at 120°, and is 22.3 Å high. The slab was cut from the bulk crystal, with 4 Al–O₃–Al layers, of which the lowest is held. Its back is bare. Its lattice constants are r²SCAN+rVV10's. The clean slab was relaxed in each semilocal method, also from one random shake, which found nothing lower by over 0.02 eV.", "method": {"r²SCAN+rVV10": "Plane-wave PAW in the DFT code, with a cutoff of 570 eV (the middle of a smooth one), 2 × 2 k-points centred on Γ, Gaussian smearing of 0.01 eV extrapolated to zero, and a dipole correction. Spin is collinear, with a free moment. Each site and saddle is converged to 0.03 eV/Å on DFT's own forces, and each saddle's DFT curvature along its path is negative or nearly zero, unless a doubt says otherwise. Forces had an SCF tolerance of 1e-6 eV an atom, which is looser than the default. Each energy had the default, and the program's search for lower electronic states.", "rev-vdW-DF2": "Converged in the same way in the same cell, with a cutoff of 510 eV. Its points began at r²SCAN+rVV10's, and it had no search of its own for other sites or paths.", "PBEsol": "Converged in the same way in the same cell, with a cutoff of 510 eV. Its points began at r²SCAN+rVV10's, and it had no search of its own for other sites or paths.", "HSE06+D3(BJ)": "Single points on r²SCAN+rVV10's structures, at 510 eV, with the search for lower electronic states. D3 has its published weights, under which its coefficients can jump along a path, so the barriers are HSE06's without it. Only each route's highest saddle was repeated.", "search": "The learned potential PET-MAD-S v1.6.0, corrected to this case's 34 r²SCAN+rVV10 points, proposed the structures. From 11 unlike places it found 1 site and traced 3 paths between sites. Exchange with the surface's atoms isn't covered. Every energy here is DFT's, but which sites a saddle joins, and the stability of each point in other directions, rest on that corrected potential. One more round let routes stop at minima beneath the surface that lie above the lowest site, and gave no clearly lower route on the corrected potential.", "left_out": "The energies have no zero-point or thermal part, and no spin–orbit coupling. The cell is neutral, and the surface has no defects but those named."}, "known_errors": ["Against 87 measured barriers on flat faces, mostly of metals, r²SCAN+rVV10's median error is 26% (0.08 eV), more often too high than too low, which misses our mark of 20%. Between cases that share an adatom or a substrate and differ by over 0.1 eV, it has the right order in 169 of 186 pairs, with a mean error of 47% of the mean difference. The measurements have errors too, and those of different laboratories sometimes differ severalfold. Only 9 of them aren't on metals (Ge(001), Si(001), TiO2(110), graphene), and there the median error is 31% (0.09 eV), or 26% in PBEsol.", "Against 26 measured adsorption energies of metal atoms, nearly all on metals, r²SCAN+rVV10's median error is 26% (0.53 eV; always guessing the measured median gives 15%), and it binds too strongly in 21. That misses our mark of 10%.", "A harder search from other starts, begun on another potential, was made for 19 random cases of this sort (4 slower ones, on the less symmetric faces above all, had not ended, and may do worse). It changed 1 of 18 barriers by over 0.03 eV (+0.12 eV), and 3 more had a value in only one of the searches. Rearranged structures are only met by chance, and it met one over 0.1 eV below the usual search's lowest in 4 of those cases. In one its lowest site was 0.1 eV (3%) lower.", "Thicker or wider slabs of this sort weren't tried with an adatom."], "meanings": "An adsorption energy is from the clean slab and the free atom, and is negative where the atom binds. A barrier for hopping is the highest saddle on the lowest route that was found from the adatom's lowest site to a copy of it, less that site's energy. A structure counts as rearranged, and not as a site, if an atom of the slab has left its place, or if the adatom lies over 2 Å below where it would touch the slab from above (by covalent radii).", "energies_eV": {"barrier for hopping, in the easiest direction": {"r²SCAN+rVV10": 0.302, "rev-vdW-DF2": 0.25, "PBEsol": 0.29, "HSE06": 0.347}, "adsorption energy": {"r²SCAN+rVV10": -1.839, "rev-vdW-DF2": -1.611, "PBEsol": -1.703, "HSE06+D3(BJ)": -1.544}}, "agreement_between_methods": ["The barrier for hopping spans 0.097 eV among these 4 methods, or 33% of their mean size.", "The adsorption energy spans 0.295 eV among these 4 methods, or 18% of their mean size.", "They agree on the sign of each energy that more than one of them gives."], "rates_per_second": {"about": "At 25, 100, 250 and 400 °C, for crossing one copy of that saddle from the site that its barrier counts from, by transition-state theory with no tunnelling or recrossing. Every method takes r²SCAN+rVV10's prefactors, which treat the adatom alone, on a held slab, as a quantum harmonic oscillator. The prefactors haven't been checked against measurements, and an error of 0.1 eV in a barrier changes a rate 49-fold at 25 °C and 5.6-fold at 400 °C.", "hopping, in the easiest direction": {"prefactor": "2.8e12, 2.8e12, 2.8e12, 2.8e12 (from vibrations of 0.9, 2.4 and 5.0 THz at the site, and 0.9 and 4.1 THz across the saddle)", "r²SCAN+rVV10": "2.2e7, 2.3e8, 3.4e9, 1.5e10", "rev-vdW-DF2": "1.7e8, 1.2e9, 1.1e10, 3.7e10", "PBEsol": "3.5e7, 3.4e8, 4.5e9, 1.9e10", "HSE06": "3.8e6, 5.8e7, 1.3e9, 7.0e9", "fastest_over_slowest": "44, 20, 8.6, 5.3"}}, "routes_in_r²SCAN+rVV10": {"barrier for hopping, in the easiest direction": "Routes of this height span the whole plane. On the corrected potential one of them has 2 moves, of 3.0 and 2.2 Å, and advances by (3.6, 3.1) Å."}, "sites_and_saddles_in_r²SCAN+rVV10": {"lowest site": {"nearest_neighbours_A": "1 O at 2.12, 1 Al at 2.37", "height_over_the_clean_slab's_outermost_atom_A": 1.92, "most_displaced_atom_of_the_slab": "Al, by 0.34 Å", "adatom's_Bader_charge_e": -0.1, "adatom's_Hirshfeld_moment_muB": 0.0, "highest_filled_and_lowest_empty_level_at_the_sampled_k_points_from_the_vacuum_eV": {"r²SCAN+rVV10": [-4.72, -2.92], "HSE06+D3(BJ)": [-5.47, -2.48]}, "atoms_around_the_adatom_A": "Pd 0.00 0.00 0.00; O 0.22 -0.18 -2.10; Al 1.53 0.89 -1.58; O -1.42 1.82 -2.05; O -2.37 -0.59 -2.06; Al 0.61 -1.73 -2.94; O 1.23 2.50 -2.08; Al -1.21 0.36 -3.24; O -0.52 -2.83 -2.06; O 2.11 -2.14 -2.05; Al -2.10 -2.25 -1.97; O 3.05 0.29 -2.06; Al -0.29 2.92 -2.92"}, "saddle of the hop": {"energy_over_the_lowest_site_eV": 0.302, "nearest_neighbours_A": "1 O at 2.16, 1 O at 2.71, 1 Al at 2.80, 1 Al at 2.95", "height_over_the_clean_slab's_outermost_atom_A": 1.83, "most_displaced_atom_of_the_slab": "Al, by 0.23 Å", "adatom's_Bader_charge_e": -0.04, "adatom's_Hirshfeld_moment_muB": 0.0, "highest_filled_and_lowest_empty_level_at_the_sampled_k_points_from_the_vacuum_eV": {"r²SCAN+rVV10": [-4.38, -2.85], "HSE06+D3(BJ)": [-5.07, -2.41]}, "adatom's_rough_share_of_the_motion_along_the_path": 0.75, "atoms_around_the_adatom_A": "Pd 0.00 0.00 0.00; O 0.76 0.26 -2.00; O -1.80 -0.12 -2.02; Al -1.48 -1.75 -1.61; Al 2.06 1.32 -1.64; O 0.05 -2.37 -2.01; O -0.85 2.28 -1.98; Al -0.65 0.81 -3.19; Al 1.17 -1.29 -2.88; O 2.67 -1.68 -1.97; O 1.79 2.97 -1.96; O 3.62 0.74 -1.96; Al -2.42 2.88 -1.85"}}, "clean_surface": {"band_edges_on_a_Γ_centred_3x3_mesh_from_the_vacuum_eV": {"r²SCAN+rVV10": [-6.64, -1.28], "HSE06+D3(BJ)": [-7.36, -1.19]}, "the_same_at_the_k_points_of_the_adatom's_runs,_which_can_miss_the_edges": {"r²SCAN+rVV10": [-6.65, -1.28], "HSE06+D3(BJ)": [-7.36, -1.19]}}, "free_atom": {"moment_muB": {"r²SCAN+rVV10": 0.0, "rev-vdW-DF2": 0.0, "PBEsol": 0.0, "HSE06+D3(BJ)": 0.0}}, "run_times": ["r²SCAN+rVV10 relaxation of a clean slab (140 atoms): 122 s on 16 vCPUs (AMD EPYC).", "search for sites and paths on the learned potential PET-MAD-S v1.6.0 (141 atoms): 214 s on 16 vCPUs (Intel Xeon).", "r²SCAN+rVV10 single points that steer the search in the DFT code, 14 runs (141 atoms): 160 to 583 s each on 16 vCPUs (AMD EPYC, AMD EPYC 9755, Intel Xeon, Intel Xeon 6975P-C).", "search for sites and paths on the learned potential PET-MAD-S v1.6.0, corrected to the DFT points so far, 4 runs (141 atoms): 823 to 4,453 s each on 16 vCPUs (AMD EPYC, Intel Xeon).", "r²SCAN+rVV10 points that settle a minimum, and its search for lower states, in the DFT code (141 atoms): 362 s on 16 vCPUs (AMD EPYC).", "r²SCAN+rVV10 points that settle a saddle, and its search for lower states, in the DFT code, 2 runs (141 atoms): 1,185 to 1,790 s each on 16 vCPUs (Intel Xeon).", "r²SCAN+rVV10 single point of a clean slab, with the search for lower states, in the DFT code (140 atoms): 86 s on 16 vCPUs (AMD EPYC).", "r²SCAN+rVV10 states of a free atom in the DFT code (1 atoms): 141 s on 8 vCPUs (AMD EPYC).", "r²SCAN+rVV10 single point of a clean slab, for its band edges, in the DFT code (140 atoms): 7 s on one H200.", "r²SCAN+rVV10 single points for the adatom's vibrations in the DFT code, 2 runs (141 atoms): 221 to 251 s each on 16 vCPUs (AMD EPYC 9755).", "rev-vdW-DF2 relaxation of a clean slab, 2 runs (140 atoms): 38 to 156 s each on 16 vCPUs (AMD EPYC).", "rev-vdW-DF2 single point of a clean slab, with the search for lower states, in the DFT code (140 atoms): 111 s on 16 vCPUs (AMD EPYC).", "rev-vdW-DF2 states of a free atom in the DFT code (1 atoms): 38 s on 8 vCPUs (AMD EPYC).", "rev-vdW-DF2 points that settle a minimum, and its search for lower states, in the DFT code (141 atoms): 761 s on 16 vCPUs (Intel Xeon).", "rev-vdW-DF2 points that settle a saddle, and its search for lower states, in the DFT code, 2 runs (141 atoms): 616 to 922 s each on 16 vCPUs (Intel Xeon).", "PBEsol relaxation of a clean slab, 2 runs (140 atoms): 20 to 128 s each on 16 vCPUs (AMD EPYC).", "PBEsol single point of a clean slab, with the search for lower states, in the DFT code (140 atoms): 84 s on 16 vCPUs (AMD EPYC).", "PBEsol states of a free atom in the DFT code (1 atoms): 21 s on 8 vCPUs (AMD EPYC).", "PBEsol points that settle a minimum, and its search for lower states, in the DFT code (141 atoms): 308 s on 16 vCPUs (Intel Xeon).", "PBEsol points that settle a saddle, and its search for lower states, in the DFT code, 2 runs (141 atoms): 500 to 618 s each on 16 vCPUs (Intel Xeon).", "HSE06+D3(BJ) single point of a clean slab, with the search for lower states, in the DFT code (140 atoms): 36 s on one H200.", "HSE06+D3(BJ) states of a free atom in the DFT code (1 atoms): 50 s on 8 vCPUs (Intel Xeon).", "HSE06+D3(BJ) single point of a clean slab, for its band edges, in the DFT code (140 atoms): 9 s on one H200.", "HSE06+D3(BJ) single points, with the search for lower states, in the DFT code (141 atoms): 72 s on one H100."]}